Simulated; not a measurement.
{"formula": "V3Ge", "space_group": "Pm-3n", "property": "Bader charges", "method": {"name": "r²SCAN, with Bader's analysis of the density", "program": "our DFT code", "known_error": "In our tests on over 100 crystals, our DFT code's and VASP's mean charges of an element differed by 0.01 e in the median, and by about 0.3 e at most, in perchlorates, where our DFT code's match a calculation with all the electrons."}, "notes": ["A Bader charge is not an oxidation state: in a salt it's usually smaller, and in an alloy it also counts how the atoms share the space.", "Our own script averages the atoms' charges, and gives any maximum of the density on a bond between two like atoms of a non-metal or metalloid to those atoms.", "Electrons between the atoms, as in an electride, count as an atom's unless the density has a maximum there."], "caution": "The crystal's structure or ground state is in some doubt; see the notes after the results.", "structure": {"cell": {"a": 4.735}, "sites": [["V", "6c", 0.25, 0, 0.5], ["Ge", "2a", 0, 0, 0]], "relaxed_in": "r²SCAN", "starting_structure": "a measured one from the Crystallography Open Database"}, "values": {"mean_charges_e": {"V": 0.47, "Ge": -1.41}, "mean_basin_volumes_Å3": {"V": 11.7, "Ge": 18.2}}, "ground_state": {"method": "r²SCAN", "program": "our DFT code", "energy_above_hull_meV_per_atom": 0, "magnetic_order": "ferromagnetic", "kind_of_order_is_decided_in_this_method": false}, "notes_on_the_results": {"notes": ["The remaining notes are on the crystal's structure and ground state.", "The magnetic order is undecided, since the lowest states are too close to rank with confidence. DFT often gives a metal weak moments that the real one lacks, so this one's may not be real."]}, "run_times": {"this_property": ["Our DFT code, r²SCAN single point with Bader charges (8 atoms, 864 k-points, spin-polarised): 21 s on 4 vCPUs (AMD EPYC)."]}}